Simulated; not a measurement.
{"material": "NiAs on AlGaAs₂(001)", "family": "semiconductors under one contact", "design": {"semiconductor": "AlGaAs2", "face": "(001)", "contact": "NiAs"}, "name": "NiAs on AlGaAs₂(001)", "semiconductor": "AlGaAs2", "semiconductor_face": "(001)", "contact": "NiAs", "contact_structure": "NiAs type", "contact_space_group": "P6_3/mmc", "spin": "none, so any magnetic order is left out", "terminating_element": null, "segregated_element": null, "method": "Periodic cells of alternating semiconductor and contact, each with two interfaces and its own orientation of the contact, which takes the strain. The learned potential PET-MAD chose each cell's endings and arrangement. Our DFT code then relaxed all but the semiconductor's middle in r²SCAN (PAW, 480 eV). A barrier joins r²SCAN's Fermi level to the bulk's HSE06 band edges through the electrostatic potential in that middle, with spin–orbit coupling in the valence edge. It and the interface energy are means of the cell's two interfaces. The interface energy is against the bulk semiconductor and the strained contact, whose strain energy is the learned potential's, at the chemical potentials given, which are in the middle of any range that is left free, and against the pure element for any added atoms. That with no reservoir has each cell at the potentials that favour it least, of those that the two crystals allow with the difference between the two mixed elements held as given. A relaxation has settled once its forces are under 0.12 eV/Å and the next step promises under 0.03 eV, or once they are under 0.35 eV/Å and two steps have gained under 0.03 eV.", "check_against_measurements": {"summary": "The calculated electron barriers were compared with 84 published values, for cleanly laid metals and a few silicides on 16 semiconductors, and their difference between two semiconductors under one contact was 0.42 eV off (root mean square), or 0.38 eV without two partly finished cases. Diamond, SiC, GaN and ZnO were then set aside, as their barriers had been 0.6 to 1.2 eV off in separate checks of changing the contact, and on the other eleven it was 0.30 eV off, against 0.58 eV for predicting none, with barriers that were 0.16 eV too low on average, and nearly 0.4 eV on ZnS, ZnTe and CdTe. The difference between two contacts on one III–V crystal was worse than predicting none, and so was that between two nitrides or other such compounds on Si or Ge. On Ge, counting a later comparison, six of the seven contacts that were calculated under 0.35 eV measure 0.49 to 0.60. The ordered alloys, InAs, GaSb, AlSb, AlP, BP, BAs, BeTe, CdSe, the polar faces of CdS, compound contacts on any of these but Si and Ge, hole barriers, interface energies and the effect of changing the face are unchecked.", "properties": {"electron barrier": {"bar": "missed, with an error in a change of 0.42 eV, against a bar of 0.40 and 1.50 for predicting no change, once two partly finished cases are counted", "least_change_taken_as_resolved": "0.45 eV"}}, "failed": {"a barrier's change between two contacts on one III–V crystal": "an error in a change of 0.22 eV, against a bar of 0.40 and 0.17 for predicting no change", "a barrier's change between two nitrides or other such compounds on Si or Ge": "an error in a change of 0.36 eV, against a bar of 0.40 and 0.26 for predicting no change"}}, "notes": ["with one cell, the barrier is that of the arrangement found, and another search could give a different one", "arsenic's chemical potential is against its layers as r²SCAN relaxed them, which lie much further apart than in grey arsenic", "every interface is clean and at 0 K; the search lets the outer 3 to 4 Å of each crystal mix, which for a reactive metal can take up most or all of the contact, as that may be only 11 Å thick", "the search is short and can miss the lowest arrangement, and the barriers have no image lowering or band bending", "the k-mesh is shifted to leave out the zone's centre, so states at a band's very edge aren't sampled; a negative barrier means that the Fermi level lies in the band, and its size is rough", "VASP supplied the band edges' small steps from the k-mesh to the true extrema, and the spin–orbit shift", "the two mixed elements' chemical potentials differ as the energies of formation of AlAs and GaAs do, or as nearly as the contact allows", "AlGaAs₂ is an ordered crystal, which stands for the alloy with equal parts", "a parent compound's calculated gap is 0.2 to 0.4 eV too narrow, so this crystal's is probably narrower than the real alloy's"], "caution": "Some of these results are doubtful; see the notes after them.", "electron_barrier_eV": 1.02, "hole_barrier_eV": 0.72, "hse06_band_gap_eV": 1.74, "interface_energy_J_per_m2": 1.0, "interface_energy_with_no_reservoir_J_per_m2": 1.04, "values_are": "means over the cells", "cells_without_a_result": 0, "barrier_standard_error_eV": 0.14, "barrier_standard_error_is": "from the 0.14 eV by which such a contact's cells usually scatter", "chemical_potentials_against_the_elements_eV": {"Al": -0.95, "Ga": -0.6, "As": -0.29, "Ni": -0.29}, "cells": [{"contact_face": "(10-11)", "contact_strains_percent": [5.1, -3.9], "area_angstrom2": 64.5, "formula": "Al17As64Ga15Ni33", "electron_barrier_eV": 1.02, "hole_barrier_eV": 0.72, "interface_energy_J_per_m2": 1.0, "k_mesh": [4, 4, 1], "largest_force_eV_per_angstrom": 0.058, "relaxation_settled": true, "thickest_mixed_layer_angstrom": 0.0, "contact_atoms": 69, "contact_atoms_over_3.6_angstrom_from_the_semiconductors": 49, "structure_from_the_learned_potential": {"lattice_angstrom": [[8.029, 0.0, 0.0], [0.0, 8.029, 0.0], [2.535, 3.826, 37.04]], "species": ["As", "As", "As", "Ni", "Ni", "Ni", "As", "As", "As", "Ni", "Ni", "Ni", "Ni", "As", "As", "As", "Ni", "As", "Ni", "As", "As", "Al", "Al", "Al", "Al", "As", "As", "As", "As", "Ga", "Ga", "Ga", "Ga", "As", "As", "As", "As", "Al", "Al", "Al", "Al", "As", "As", "As", "As", "Ga", "Ga", "Ga", "Ga", "As", "As", "As", "As", "Al", "Al", "Al", "Al", "As", "As", "As", "As", "Ga", "Ga", "Ga", "Ga", "As", "As", "As", "As", "Al", "Al", "Al", "Al", "As", "As", "As", "As", "Ga", "Ga", "Al", "Ga", "As", "As", "Ni", "As", "As", "Ni", "As", "Ni", "As", "Ni", "Ni", "Ni", "As", "As", "As", "Ni", "Ni", "Ni", "As", "As", "As", "Ni", "Ni", "Ni", "As", "As", "As", "Ni", "Ni", "Ni", "As", "As", "As", "Ni", "Ni", "Ni", "As", "As", "As", "Ni", "Ni", "Ni", "As", "As", "As", "Ni", "Ni", "Ni"], "cartesian_positions_angstrom": [[2.824, 3.331, -14.809], [0.079, 5.965, -14.723], [5.394, 0.58, -14.675], [7.824, 0.439, -14.561], [5.276, 2.991, -14.531], [2.544, 5.74, -14.495], [7.674, 2.845, -14.508], [5.0, 5.487, -14.463], [2.204, 0.078, -14.241], [6.481, 6.918, -13.244], [1.048, 4.278, -13.264], [3.622, 1.677, -13.253], [7.514, 2.691, -12.154], [7.989, 0.386, -12.118], [5.173, 3.146, -12.093], [2.602, 5.589, -12.028], [4.929, 5.431, -12.064], [1.908, 2.558, -11.85], [2.313, 0.051, -11.771], [7.251, 5.04, -11.765], [4.786, 7.821, -11.642], [6.14, 1.59, -10.251], [5.853, 6.195, -9.896], [1.981, 6.624, -9.859], [2.132, 1.453, -9.706], [8.019, 1.943, -8.582], [4.204, 1.977, -8.561], [7.96, 6.134, -8.56], [3.922, 6.034, -8.429], [8.018, 4.02, -7.201], [4.005, 3.97, -7.101], [4.066, 0.03, -7.054], [8.015, 0.035, -7.033], [6.034, 0.0, -5.616], [6.036, 4.016, -5.702], [2.025, 0.01, -5.66], [1.977, 4.001, -5.706], [6.022, 6.022, -4.256], [6.022, 2.007, -4.256], [2.007, 6.022, -4.256], [2.007, 2.007, -4.256], [0.0, 6.022, -2.844], [0.0, 2.007, -2.844], [4.015, 6.022, -2.844], [4.015, 2.007, -2.844], [0.0, 0.0, -1.422], [0.0, 4.015, -1.422], [4.015, 0.0, -1.422], [4.015, 4.015, -1.422], [6.022, 0.0, 0.0], [6.022, 4.015, 0.0], [2.007, 0.0, 0.0], [2.007, 4.015, 0.0], [6.022, 6.022, 1.411], [6.022, 2.007, 1.411], [2.007, 6.022, 1.411], [2.007, 2.007, 1.411], [0.0, 6.022, 2.822], [0.0, 2.007, 2.822], [4.015, 6.022, 2.822], [4.015, 2.007, 2.822], [0.0, 0.0, 4.245], [0.0, 4.015, 4.245], [4.015, 0.0, 4.245], [4.015, 4.015, 4.245], [6.013, -0.016, 5.67], [6.024, 3.998, 5.617], [2.022, 0.029, 5.708], [2.005, 3.998, 5.708], [5.996, 2.025, 7.028], [5.999, 5.966, 7.032], [2.043, 6.033, 7.089], [1.998, 2.012, 7.189], [8.014, 6.069, 8.417], [4.048, 5.854, 8.524], [4.079, 2.02, 8.559], [7.924, 2.056, 8.548], [4.62, 7.916, 9.662], [7.386, -0.005, 9.804], [7.866, 4.148, 9.927], [4.424, 3.927, 10.215], [6.259, 5.228, 11.695], [1.008, 2.789, 11.788], [6.018, 7.706, 11.794], [3.528, 0.1, 11.835], [0.44, 7.426, 12.008], [0.613, 5.114, 12.087], [2.896, 4.86, 12.127], [3.376, 2.525, 12.174], [5.67, 2.012, 12.21], [1.765, 0.946, 13.238], [4.377, 6.402, 13.244], [7.171, 3.544, 13.275], [5.982, 7.825, 14.244], [0.582, 5.037, 14.479], [3.206, 2.336, 14.519], [0.324, 7.485, 14.51], [3.081, 4.742, 14.549], [5.625, 2.196, 14.606], [5.475, 4.621, 14.715], [0.1, 1.909, 14.744], [2.733, 7.215, 14.79], [1.576, 3.42, 15.975], [4.283, 0.642, 15.896], [6.921, 6.076, 15.896], [5.728, 2.187, 17.027], [0.37, 7.531, 17.006], [3.118, 4.9, 16.995], [0.115, 1.903, 17.178], [2.787, 7.295, 17.21], [5.509, 4.614, 17.227], [7.892, 4.343, 17.42], [2.544, 1.668, 17.428], [5.241, 7.041, 17.386], [4.041, 3.165, 18.516], [6.715, 0.517, 18.562], [1.372, 5.814, 18.52], [0.201, 2.014, 19.622], [2.841, 7.324, 19.65], [5.528, 4.638, 19.672], [2.624, 1.744, 19.882], [5.256, 7.072, 19.809], [7.954, 4.402, 19.881], [2.349, 4.154, 20.044], [5.009, 1.467, 20.074], [7.664, 6.784, 20.046], [6.484, 2.956, 21.157], [1.104, 0.287, 21.079], [3.893, 5.594, 21.172]]}, "structure_relaxed_in_r2scan": {"lattice_angstrom": [[8.029, 0.0, 0.0], [0.0, 8.029, 0.0], [2.454, 3.758, 37.082]], "species": ["As", "As", "As", "Ni", "Ni", "Ni", "As", "As", "As", "Ni", "Ni", "Ni", "Ni", "As", "As", "As", "Ni", "As", "Ni", "As", "As", "Al", "Al", "Al", "Al", "As", "As", "As", "As", "Ga", "Ga", "Ga", "Ga", "As", "As", "As", "As", "Al", "Al", "Al", "Al", "As", "As", "As", "As", "Ga", "Ga", "Ga", "Ga", "As", "As", "As", "As", "Al", "Al", "Al", "Al", "As", "As", "As", "As", "Ga", "Ga", "Ga", "Ga", "As", "As", "As", "As", "Al", "Al", "Al", "Al", "As", "As", "As", "As", "Ga", "Ga", "Al", "Ga", "As", "As", "Ni", "As", "As", "Ni", "As", "Ni", "As", "Ni", "Ni", "Ni", "As", "As", "As", "Ni", "Ni", "Ni", "As", "As", "As", "Ni", "Ni", "Ni", "As", "As", "As", "Ni", "Ni", "Ni", "As", "As", "As", "Ni", "Ni", "Ni", "As", "As", "As", "Ni", "Ni", "Ni", "As", "As", "As", "Ni", "Ni", "Ni"], "cartesian_positions_angstrom": [[2.892, 3.368, -14.837], [0.116, 6.004, -14.75], [5.437, 0.608, -14.69], [7.868, 0.464, -14.546], [5.333, 3.0, -14.497], [2.577, 5.761, -14.484], [7.721, 2.872, -14.564], [5.032, 5.506, -14.478], [2.245, 0.087, -14.26], [6.52, 6.913, -13.248], [1.04, 4.319, -13.29], [3.593, 1.716, -13.263], [7.496, 2.665, -12.264], [7.983, 0.368, -12.079], [5.16, 3.142, -12.049], [2.592, 5.558, -11.999], [4.914, 5.438, -12.103], [1.88, 2.556, -11.877], [2.322, 0.027, -11.787], [7.255, 5.023, -11.804], [4.8, 7.823, -11.658], [6.128, 1.592, -10.264], [5.816, 6.16, -9.914], [1.979, 6.617, -9.858], [2.113, 1.457, -9.721], [8.0, 1.94, -8.579], [4.194, 1.957, -8.564], [7.939, 6.127, -8.574], [3.908, 6.014, -8.415], [8.008, 4.017, -7.2], [3.997, 3.949, -7.098], [4.051, 0.016, -7.048], [7.995, 0.029, -7.038], [6.021, -0.001, -5.616], [6.029, 4.016, -5.704], [2.01, 0.009, -5.663], [1.969, 3.999, -5.708], [6.022, 6.022, -4.256], [6.022, 2.007, -4.256], [2.007, 6.022, -4.256], [2.007, 2.007, -4.256], [0.0, 6.022, -2.844], [0.0, 2.007, -2.844], [4.015, 6.022, -2.844], [4.015, 2.007, -2.844], [0.0, 0.0, -1.422], [0.0, 4.015, -1.422], [4.015, 0.0, -1.422], [4.015, 4.015, -1.422], [6.022, 0.0, 0.0], [6.022, 4.015, 0.0], [2.007, 0.0, 0.0], [2.007, 4.015, 0.0], [6.022, 6.022, 1.411], [6.022, 2.007, 1.411], [2.007, 6.022, 1.411], [2.007, 2.007, 1.411], [0.0, 6.022, 2.822], [0.0, 2.007, 2.822], [4.015, 6.022, 2.822], [4.015, 2.007, 2.822], [0.0, 0.0, 4.245], [0.0, 4.015, 4.245], [4.015, 0.0, 4.245], [4.015, 4.015, 4.245], [6.014, 0.002, 5.66], [6.024, 4.014, 5.606], [2.023, 0.04, 5.702], [2.008, 4.011, 5.702], [6.006, 2.047, 7.031], [6.012, 5.986, 7.025], [2.063, 6.048, 7.093], [1.999, 2.027, 7.191], [8.03, 6.096, 8.4], [4.072, 5.88, 8.529], [4.087, 2.054, 8.555], [7.932, 2.1, 8.563], [4.66, 7.948, 9.671], [7.386, 0.016, 9.797], [7.91, 4.207, 9.93], [4.402, 3.958, 10.212], [6.255, 5.22, 11.703], [1.03, 2.793, 11.811], [6.052, 7.699, 11.817], [3.537, 0.153, 11.832], [0.47, 7.457, 11.973], [0.61, 5.144, 12.088], [2.902, 4.886, 12.076], [3.402, 2.561, 12.27], [5.698, 2.025, 12.172], [1.757, 0.956, 13.253], [4.333, 6.46, 13.233], [7.186, 3.532, 13.27], [5.976, 7.805, 14.252], [0.598, 5.046, 14.461], [3.196, 2.308, 14.566], [0.302, 7.502, 14.498], [3.107, 4.71, 14.509], [5.624, 2.183, 14.588], [5.474, 4.598, 14.72], [0.089, 1.901, 14.756], [2.701, 7.187, 14.798], [1.578, 3.41, 15.966], [4.278, 0.619, 15.879], [6.931, 6.046, 15.868], [5.716, 2.166, 17.029], [0.337, 7.502, 17.049], [3.116, 4.877, 17.009], [0.108, 1.891, 17.18], [2.791, 7.277, 17.226], [5.512, 4.609, 17.256], [7.903, 4.342, 17.412], [2.53, 1.637, 17.445], [5.258, 7.035, 17.364], [4.02, 3.128, 18.507], [6.702, 0.495, 18.568], [1.36, 5.8, 18.549], [0.177, 1.979, 19.651], [2.833, 7.305, 19.658], [5.482, 4.576, 19.711], [2.594, 1.726, 19.916], [5.243, 7.005, 19.788], [7.928, 4.365, 19.902], [2.348, 4.145, 20.044], [4.992, 1.443, 20.063], [7.649, 6.752, 20.05], [6.452, 2.913, 21.205], [1.07, 0.236, 21.109], [3.877, 5.559, 21.226]]}}], "notes_on_the_results": {"notes": ["along (001) this ordered alloy is a stack of pure planes, and the search tried only three of each face's four endings, so which parent compound's layer meets the contact, and a surplus of up to a plane, may come from that limit or from only a slight preference"]}, "run_times": ["structure search with the learned potential PET-MAD (129 atoms): 791 s on 16 vCPUs (AMD EPYC).", "r²SCAN relaxation in our DFT code (129 atoms): 123 s on 16 vCPUs (AMD EPYC).", "r²SCAN single point in our DFT code (129 atoms): 831 s on 16 vCPUs (AMD EPYC)."]}